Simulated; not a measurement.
{"fragment": "SiH3N(CH3)2", "formula": "SiC2H9N", "covered_by": "CH2CHCH2*, 6 in the cell, or 5.2 a nm²", "face": "NiSi₂(111)", "about": "Part of a network of reactions for the thermal atomic layer deposition of NiSi2 on itself. The slab was cut from the crystal at rev-vdW-DF2's lattice (a = 5.437 Å), and is 10.9 Å thick, with its lowest 50% of atoms held and Si outermost. In rev-vdW-DF2 it had the lowest surface energy of 18 endings of 9 low-index faces that aren't polar, each in its smallest cell, at chemical potentials midway between those of the film's equilibria with its two neighbouring solids. In rev-vdW-DF2's tests of this slab with Cl, CO and an adatom, a finer k-mesh than the energies' moved an energy of adsorption by up to 0.02 eV (2.5%), a wider cell (where the site was the same) by 0.009 eV (1.1%), and more held layers by 0.01 eV (1.2%), where the percentages are of those energies' mean size.", "method": "Plane-wave PAW DFT in our DFT code. rev-vdW-DF2 made the structures and vibrations, from starts that learned potentials proposed, and r²SCAN+rVV10, optB88-vdW and RPBE are single points on those structures. optB88-vdW is close kin to rev-vdW-DF2, so their agreement shows little. RPBE has no dispersion, so it binds large fragments too weakly, to the slab and to each other. A star marks what is adsorbed. Energies are electronic, with no zero-point energy unless they say so. PET-MAD ran with D3 dispersion. The slab is Ni36Si72, with its lowest 54 atoms held, in a cell of 1.15 nm² by 32.5 Å, with a dipole correction. Its k-mesh is 2×2 shifted for structures and 3×3 shifted for energies, which are extrapolated from a Gaussian smearing of 0.2 eV. Each energy had a search for lower electronic states. rev-vdW-DF2's also tested for a magnet, and the other methods have spin only where it found one. In a bond or a structure the slab's atoms are marked (s) and the layer's (l), and z is from the slab's highest atom under the layer alone. Atoms count as bonded within 1.22 times the sum of their covalent radii plus 0.1 Å, and hollows of different stacking aren't told apart. Wavenumbers are with the slab held still, so by the reduced mass the stretch of a bond to one of its atoms is too low, by up to about half where that atom is much the lighter. The layer is held still too, so the stretch of a heavy atom's bond to one of its light atoms can be several times too low. The layer's copies are spectators, and whatever the equation names is added to them. Every structure has that same count, which stay whole on the slab but are arranged anew, and its energy is taken against the layer alone, as its own search arranged it, which needn't be the lowest way. What is added can squeeze the spectators into the rest of a small cell, which can cost more than on a wide face at this coverage. Only a metal atom that is added, bare or in a complex, may bond to spectators, and not if one of its ligands is their like. Any other bond to one counts as another species, and so as another step. Whether such a layer would form, or last at a process's temperature, isn't tested here.", "the_layer_alone_in_rev-vdW-DF2": {"copies_by_their_bonds": {"C to 1 Si": 4, "C to 1 Si (×3)": 2}, "it_rebuilds_the_face": "It moves atoms of the slab by up to about 0.9 Å."}, "known_errors": ["Against 9 binding energies of H, O and small molecules on Ru, Rh and Ir, derived from measurements, the mean absolute error was 0.33 eV (29% of the mean size) in rev-vdW-DF2, 0.49 (43%) in r²SCAN+rVV10, 0.33 (29%) in optB88-vdW and 0.29 (25%) in RPBE. In rev-vdW-DF2, all of them were too strong. RPBE's error is mostly that of NH₃ and two alkanes, which it binds too weakly or not at all. In rev-vdW-DF2, 7 differences between them of over 0.2 eV (0.61 on average) were 25% off, and 100% had the right sign. So rev-vdW-DF2 missed our pass mark (0.2 eV and 25%, with differences under 50% off and 85% right in sign). Trends between faces are barely tested. No measured case had a halogen, a precursor or a large ligand, or was on Mo or a compound.", "That check is of clean faces. Among spectators only two values were checked, water's binding among O on Ru and CO's barrier to burning among O on Rh (with 0.44 of a layer, against the measured 0.5), and the mean absolute error was 0.18 eV (20% of the mean size) in rev-vdW-DF2, 0.33 (37%) in r²SCAN+rVV10, 0.18 (21%) in optB88-vdW and 0.27 (30%) in RPBE. These are too few for a pass.", "A lower arrangement may exist. A fragment that is no step's reactant has seldom had such a start.", "Of 161 random states and tops on covered faces, a search twice as long from another seed found one lower by over 0.1 eV for 29 (18%), by 1.12 eV at most, and only a higher one for 25. It found one for 1 of the 2 that had none.", "In 14 random cases with no spin in the narrower cells, VASP's r²SCAN+rVV10 gave the saddles' heights over their two ends within 0.008 eV of this program's on average (1.0% of their mean size), and 0.04 eV at worst."], "search": "The learned potential PET-MAD relaxed 112 starts, and then 64 changes to the lowest. The starts brought the free molecule down onto the layer or into a hole in it, or took its poses from the clean face, so a lower form may lie behind a barrier. Some were set aside, as two spectators came within bonding distance (6 starts); a spectator rose out of contact with the slab (2 starts); it bonded to a spectator (1 start). Another learned potential relaxed the lowest again. DFT relaxed 5 of the proposed structures.", "reaction": "SiH3N(CH3)2(g) → SiH3N(CH3)2*", "its_energy_eV": {"covered": {"rev-vdW-DF2": -0.51, "r²SCAN+rVV10": -0.53, "optB88-vdW": -0.69, "RPBE": 0.23, "range": "0.92 eV, 188% of their mean size (0.18 eV without RPBE)", "signs": "differ, but only by RPBE's"}, "clean": {"rev-vdW-DF2": -0.93, "r²SCAN+rVV10": -1.06, "optB88-vdW": -0.97, "RPBE": 0.16}}, "rise_from_the_clean_face_eV": {"rev-vdW-DF2": 0.42, "r²SCAN+rVV10": 0.53, "optB88-vdW": 0.28, "RPBE": 0.07, "range": "0.46 eV, 142% of their mean size (0.25 eV without RPBE)", "signs": "agree"}, "in_rev-vdW-DF2": {"bonded": "it lies clear of the slab", "bonded_on_the_clean_face": "N to 1 Si", "bonds_to_the_slab_Å": "none, and the nearest contact is 4.37 Å", "own_bonds_Å": {"C1–N5": 1.46, "N5–C6": 1.46, "N5–Si10": 1.74, "Si10–H11": 1.49, "Si10–H12": 1.49, "Si10–H13": 1.5}, "bader_charge_e": 0.01, "bader_charges_e": {"C1": 0.34, "N5": -1.43, "C6": 0.34, "Si10": 2.76}, "work_function_eV": {"the_layer_alone": 3.99, "with_it": 3.97}, "wavenumbers_cm-1": "32 36 47 64 88 94 179 185 238 258 270 362 655 672 689 891 933 941 976 1050 1084 1130 1159 1256 1394 1420 1424 1433 1450 1468 2090 2147 2162 2850 2853 2927 2933 2989 2999", "to_the_nearest_spectators_Å": ["H9–H(l) 2.43", "H9–H(l) 2.51", "H9–H(l) 2.54"], "structure_Å": "C1 0.00 0.00 4.70; H2 -0.02 0.46 5.71; H3 0.19 0.81 3.97; H4 0.85 -0.70 4.66; N5 -1.24 -0.69 4.37; C6 -2.39 0.21 4.33; H7 -3.29 -0.33 4.01; H8 -2.59 0.69 5.31; H9 -2.21 1.02 3.60; Si10 -1.48 -2.30 4.97; H11 -2.67 -2.88 4.30; H12 -0.25 -3.09 4.66; H13 -1.70 -2.37 6.46; H(l) -0.79 0.33 1.76; H(l) -2.15 2.96 2.01; H(l) -3.92 1.55 1.80"}, "notes": ["SiH3N(CH3)2* is bound differently on the clean face (N to 1 Si), so the two faces' values are of unlike states."], "notes_on_the_results": {"doubts": ["SiH3N(CH3)2*, with the layer, moves an atom of the slab by about 0.92 Å, so it doesn't simply lie on the face as that was cut."]}, "run_times": ["a search for a fragment's layers with the learned potential PET-MAD (196 atoms): 9,263 s on 16 vCPUs (AMD EPYC).", "anneals by molecular dynamics, and relaxations with a learned potential, and not DFT (156 atoms): 119 s on one shared H100.", "relaxations with a learned potential, and not DFT, 2 runs (156 to 169 atoms): 1 to 3 s each on one shared H100.", "rev-vdW-DF2 relaxation of a slab in our DFT code, 9 runs (156 to 169 atoms): 139 to 1,157 s each on 16 vCPUs (AMD EPYC, Intel Xeon).", "rev-vdW-DF2 single point on a slab in our DFT code, with a search for lower electronic states, 4 runs (156 to 169 atoms): 42 to 490 s each on 16 vCPUs (AMD EPYC).", "a search for a fragment's poses with the learned potential PET-MAD (121 atoms): 1,033 s on 16 vCPUs (AMD EPYC).", "a search for a fragment's poses among spectators with the learned potential PET-MAD (169 atoms): 2,199 s on 16 vCPUs (AMD EPYC).", "r²SCAN+rVV10 single point on a slab in our DFT code, with a search for lower electronic states, 2 runs (156 to 169 atoms): 248 to 789 s each on 16 vCPUs (AMD EPYC, Intel Xeon).", "optB88-vdW single point on a slab in our DFT code, with a search for lower electronic states, 2 runs (156 to 169 atoms): 73 to 112 s each on 16 vCPUs (AMD EPYC, Intel Xeon).", "RPBE single point on a slab in our DFT code, with a search for lower electronic states, 2 runs (156 to 169 atoms): 71 to 94 s each on 16 vCPUs (AMD EPYC, Intel Xeon).", "rev-vdW-DF2 force constants of an adsorbate by finite differences in our DFT code, 3 runs (169 atoms): 503 to 1,150 s each on 16 vCPUs (AMD EPYC, Intel Xeon)."]}